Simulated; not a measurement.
{"formula": "Na2Ti3O7", "space_group": "P2_1/m", "property": "large polarons", "method": {"name": "r²SCAN, by Fröhlich's model and Feynman's solution of it, from the band masses, the Born charges and the vibrations at Γ", "program": "dft", "known_error": "In our tests on six simple semiconductors and halides, the electrons' coupling lay within 20% of the value that follows from measurements in five (listed by Devreese, arXiv:cond-mat/0004497) and was half of it in CuCl (whose measured phonon we took from memory), and holes, edges of d or f bands and compounds of Pb, Bi or Po weren't tested."}, "notes": ["Masses are in electron masses, at the polar phonons' energy from each band edge, and α is the Fröhlich coupling. The model leaves out short-range forces, which can trap a carrier whatever its α.", "Here k is in the reciprocal vectors of the cell that is given.", "The remaining notes are on the crystal's structure and ground state.", "In a wide-gap oxide of Ti, V, Nb, Ta, Mo or W, the gap in r²SCAN is typically 0 to 15% below the measured edge of absorption, by our tests."], "caution": "Some of these results are doubtful; see the notes after them.", "structure": {"cell": {"a": 8.553, "b": 3.785, "c": 9.135, "beta": 101.77}, "sites": [["Na", "2e", -0.001, 0.25, 0.1583], ["Na", "2e", 0.1818, 0.25, 0.5872], ["Ti", "2e", 0.5309, 0.25, 0.28], ["Ti", "2e", 0.6474, 0.25, 0.9851], ["Ti", "2e", 0.7496, 0.25, 0.676], ["O", "2e", 0.3034, 0.25, 0.3169], ["O", "2e", 0.415, 0.25, 0.0436], ["O", "2e", 0.5152, 0.25, 0.7534], ["O", "2e", 0.6497, 0.25, 0.4625], ["O", "2e", 0.7188, 0.25, 0.1878], ["O", "2e", 0.8255, 0.25, 0.909], ["O", "2e", 0.9446, 0.25, 0.6536]], "relaxed_in": "r²SCAN", "starting_structure": "a measured one from the Crystallography Open Database"}, "values": {"electron_frohlich_coupling": 8.02, "electron_polaron_binding_meV": null, "electron_polaron_mass_m_e": null, "hole_frohlich_coupling": null, "hole_polaron_binding_meV": null, "hole_polaron_mass_m_e": null, "mean_longitudinal_polar_phonon_meV": 72}, "ground_state": {"method": "r²SCAN", "program": "dft", "energy_above_hull_meV_per_atom": 8, "magnetic_order": "none"}, "notes_on_the_results": {"notes": ["ε∞ is 4.18 and ε₀ is 25.8, and 1/ε∞ − 1/ε₀, as a mean over directions, is 0.195. The longitudinal polar modes that screen most lie between 38 and 115 meV. One mean stands for them only roughly.", "Electrons, at the zone-boundary point k = (0, 0, 0.5): the conductivity mass is 3.6, and α uses ⟨√m⟩² = 7.8. Summed over the polar modes, α is 8.02, and with a mean phonon of 69 meV the length √(ħ/2mω) is 2.7 Å. The polaron is bound by 673 meV, and its mass is 1800. With the band's anisotropy, the coupling is taken to add to the polaron's mass as α = 13.49 would in a round band. By direction and band, the masses run from about 1.4 to 110 or more, so one mass stands for them only roughly. The polaron's binding and mass count as no value, since so strongly coupled a carrier may well trap itself and hop, which a large polaron's model doesn't describe. At Γ the conduction bands are within 0.02 eV of this edge, which a parabola with that conductivity mass wouldn't be, so the electrons' values are rough.", "Holes, at Γ: the conductivity mass is 4.0, and α uses ⟨√m⟩² = 4.9. Summed over the polar modes, α is 6.17, and with a mean phonon of 72 meV the length √(ħ/2mω) is 3.3 Å. The polaron is bound by 499 meV, and its mass is 75. With the band's anisotropy, the coupling is taken to add to the polaron's mass as α = 7.33 would in a round band. By direction and band, the masses run from about 1.9 to 9.5 or more, so one mass stands for them only roughly. The polaron's binding and mass are unsure, since so strongly coupled a carrier may well trap itself and hop, which a large polaron's model doesn't describe. None of these numbers for the holes counts as a value, since in r²SCAN another valley at a point near k = (0.48, 0.4, −0.38), or a flat stretch of the band, lies within 0.05 eV of their edge, and the model leaves that out."]}, "run_times": {"this_property": ["r²SCAN DFPT Γ-point phonons, permittivity and Born charges with their ground state (24 atoms, 36 k-points, further k-points of its own for the field's response): 43 s on 16 vCPUs (AMD EPYC).", "r²SCAN DFPT Γ-point phonons with their ground state (24 atoms, 120 k-points): 1.7 min on 16 vCPUs (AMD EPYC).", "r²SCAN single point with band energies, 2 runs (24 atoms, 36 k-points, bands at 105 k-points): 15 to 16 s each on 16 vCPUs (AMD EPYC).", "r²SCAN single point with band energies, 2 runs (24 atoms, 36 k-points, bands at 15 k-points): 16 to 17 s each on 4 vCPUs (AMD EPYC).", "Together these used 50 vCPU-minutes."]}}